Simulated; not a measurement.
{"material": "Ti₃Pt on CdSe(0001)", "family": "metallic compounds on III–V and II–VI semiconductors", "design": {"semiconductor": "CdSe", "face": "(0001)", "contact": "Ti3Pt"}, "name": "Ti₃Pt on CdSe(0001)", "semiconductor": "CdSe", "semiconductor_face": "(0001)", "contact": "Ti3Pt", "contact_structure": "relaxed from COD 1523943", "contact_space_group": "Pm-3n", "spin": "none, so any magnetic order is left out", "terminating_element": null, "segregated_element": null, "method": "Periodic cells of alternating semiconductor and contact, each with two interfaces and its own orientation of the contact, which takes the strain. The learned potential PET-MAD chose each cell's endings and arrangement. Our DFT code then relaxed all but the semiconductor's middle in r²SCAN (PAW, 480 eV). A barrier joins r²SCAN's Fermi level to the bulk's HSE06 band edges through the electrostatic potential in that middle, with spin–orbit coupling in the valence edge. It is the named face's, and the interface energy is the mean of that face's and the opposite one's. The interface energy is against the bulk semiconductor and the strained contact, whose strain energy is the learned potential's, at the chemical potentials given, which are in the middle of any range that is left free, and against the pure element for any added atoms. That with no reservoir has each cell at the potentials that favour it least, of those that the two crystals allow. A relaxation has settled once its forces are under 0.12 eV/Å and the next step promises under 0.03 eV, or once they are under 0.35 eV/Å and two steps have gained under 0.03 eV.", "check_against_measurements": {"summary": "This method failed its comparison with measurements on such contacts. Against 47 published barriers of cleanly laid contacts on III–V crystals, nearly all pure metals and two on an antimony-covered face, it was 0.30 eV off (root mean square), and 0.19 eV too low on average. The difference between two contacts on one crystal was 0.22 eV off, which is worse than the 0.17 eV of predicting none, though the difference between two semiconductors under one metal did beat that. These compounds, the ordered alloys and interface energies are unchecked. So these values are this method's, and aren't known to be a real contact's.", "properties": {}}, "notes": ["on this polar face the barrier is rough, as the potential's slope in the semiconductor's middle is followed in a straight line to the face", "every interface is clean and at 0 K; the search lets the outer 3 to 4 Å of each crystal mix, which for a reactive metal can take up most or all of the contact, as that may be only 11 Å thick", "the search is short and can miss the lowest arrangement, and the barriers have no image lowering or band bending", "the k-mesh is shifted to leave out the zone's centre, so states at a band's very edge aren't sampled; a negative barrier means that the Fermi level lies in the band, and its size is rough", "VASP supplied the band edges' small steps from the k-mesh to the true extrema, and the spin–orbit shift", "the search could add or remove outer atoms, so the element that meets the contact needn't be the one that usually ends this face", "the comparison with measurements above has no II–VI crystal; in a separate one, electron barriers on ZnS, ZnTe and CdTe were nearly 0.4 eV too low"], "caution": "Some of these results are doubtful; see the notes after them.", "electron_barrier_eV": -0.46, "hole_barrier_eV": 1.87, "hse06_band_gap_eV": 1.41, "interface_energy_J_per_m2": -0.27, "interface_energy_with_no_reservoir_J_per_m2": 0.61, "values_are": "means over the cells", "cells_without_a_result": 0, "barrier_standard_error_eV": 0.1, "barrier_standard_error_is": "from the 0.14 eV by which such a contact's cells usually scatter", "chemical_potentials_against_the_elements_eV": {"Cd": -0.76, "Se": -0.76, "Ti": -0.47, "Pt": -1.4}, "cells": [{"contact_face": "(111)", "contact_strains_percent": [6.0, 6.0], "area_angstrom2": 49.1, "formula": "Cd21Pt8Se27Ti27", "electron_barrier_eV": -0.42, "hole_barrier_eV": 1.83, "interface_energy_J_per_m2": -0.45, "rough_electron_barrier_at_the_opposite_face_eV": -0.23, "k_mesh": [4, 4, 1], "largest_force_eV_per_angstrom": 0.075, "relaxation_settled": true, "thickest_mixed_layer_angstrom": 2.0, "contact_atoms": 35, "contact_atoms_over_3.6_angstrom_from_the_semiconductors": 17, "structure_from_the_learned_potential": {"lattice_angstrom": [[0.0, 7.528, 0.0], [-6.519, -3.764, 0.0], [1.637, 4.112, 39.163]], "species": ["Ti", "Ti", "Ti", "Pt", "Pt", "Ti", "Ti", "Se", "Ti", "Ti", "Ti", "Ti", "Se", "Se", "Se", "Cd", "Cd", "Cd", "Se", "Se", "Se", "Cd", "Cd", "Cd", "Se", "Se", "Se", "Cd", "Cd", "Cd", "Se", "Se", "Se", "Cd", "Cd", "Cd", "Se", "Se", "Se", "Cd", "Cd", "Cd", "Se", "Se", "Se", "Cd", "Cd", "Cd", "Se", "Se", "Se", "Cd", "Cd", "Cd", "Se", "Se", "Se", "Se", "Ti", "Ti", "Ti", "Se", "Pt", "Ti", "Ti", "Ti", "Pt", "Ti", "Ti", "Ti", "Pt", "Ti", "Ti", "Ti", "Pt", "Ti", "Ti", "Ti", "Pt", "Ti", "Ti", "Ti", "Pt"], "cartesian_positions_angstrom": [[-2.689, 4.86, -17.697], [-4.378, 1.989, -17.505], [-1.171, 1.953, -17.461], [-5.007, -0.877, -16.786], [-2.181, -0.331, -16.202], [-5.775, 3.887, -16.164], [-0.42, 4.841, -16.118], [-2.755, 3.233, -15.751], [-3.988, 0.94, -14.806], [-3.66, -2.068, -14.758], [-0.498, 2.201, -14.636], [-1.278, 6.793, -13.787], [-6.323, 0.745, -13.641], [-5.509, 4.2, -13.582], [-2.281, 1.607, -12.868], [-3.955, -0.621, -12.177], [-2.299, 4.486, -12.09], [-0.608, 6.969, -11.163], [-4.342, -0.01, -9.562], [-2.175, 3.8, -9.461], [-6.494, 3.794, -8.804], [-6.504, -1.086, -8.414], [-2.318, 6.223, -8.358], [-4.216, 2.443, -8.421], [-6.519, -1.255, -5.757], [-2.173, 6.273, -5.757], [-4.346, 2.509, -5.757], [-4.346, 0.0, -4.877], [0.0, 0.0, -4.877], [-2.173, 3.764, -4.877], [-4.346, 0.0, -2.212], [0.0, 0.0, -2.212], [-2.173, 3.764, -2.212], [-6.519, -1.255, -1.332], [-2.173, 6.273, -1.332], [-4.346, 2.509, -1.332], [-6.519, -1.255, 1.332], [-2.173, 6.273, 1.332], [-4.346, 2.509, 1.332], [-4.346, 0.0, 2.212], [0.0, 0.0, 2.212], [-2.173, 3.764, 2.212], [-4.346, 0.0, 4.877], [0.0, 0.0, 4.877], [-2.173, 3.764, 4.877], [-6.519, -1.255, 5.757], [-2.173, 6.273, 5.757], [-4.346, 2.509, 5.757], [-6.497, -1.24, 8.484], [-2.148, 6.257, 8.46], [-4.375, 2.508, 8.409], [-4.308, 0.015, 9.255], [-6.509, 3.775, 9.277], [-2.179, 3.732, 9.276], [-3.456, 4.084, 11.712], [-3.378, 0.732, 11.848], [-0.314, 4.456, 12.024], [-0.308, 0.268, 12.037], [-1.656, 2.405, 12.726], [-5.152, 2.334, 12.884], [-2.189, 6.098, 12.947], [-4.72, -1.224, 13.897], [-3.332, 3.516, 14.294], [-6.305, -2.888, 14.561], [-3.407, 0.665, 14.585], [-0.189, 4.295, 14.666], [-1.272, 6.702, 15.522], [-1.76, 2.474, 16.009], [-4.879, 2.383, 16.085], [-3.628, 5.29, 16.063], [-5.536, -0.426, 16.83], [-2.77, 0.431, 17.431], [-1.217, 5.175, 17.558], [-6.134, -3.337, 17.498], [-3.339, 3.326, 18.151], [-3.845, -1.421, 18.915], [-0.607, 2.392, 18.774], [-5.484, 1.335, 18.885], [-1.13, -0.51, 19.562], [-4.861, 4.195, 20.232], [-3.314, 1.486, 20.217], [-1.648, 4.162, 20.363], [-5.386, -0.54, 20.854]]}, "structure_relaxed_in_r2scan": {"lattice_angstrom": [[0.0, 7.528, 0.0], [-6.519, -3.764, 0.0], [1.619, 4.149, 39.145]], "species": ["Ti", "Ti", "Ti", "Pt", "Pt", "Ti", "Ti", "Se", "Ti", "Ti", "Ti", "Ti", "Se", "Se", "Se", "Cd", "Cd", "Cd", "Se", "Se", "Se", "Cd", "Cd", "Cd", "Se", "Se", "Se", "Cd", "Cd", "Cd", "Se", "Se", "Se", "Cd", "Cd", "Cd", "Se", "Se", "Se", "Cd", "Cd", "Cd", "Se", "Se", "Se", "Cd", "Cd", "Cd", "Se", "Se", "Se", "Cd", "Cd", "Cd", "Se", "Se", "Se", "Se", "Ti", "Ti", "Ti", "Se", "Pt", "Ti", "Ti", "Ti", "Pt", "Ti", "Ti", "Ti", "Pt", "Ti", "Ti", "Ti", "Pt", "Ti", "Ti", "Ti", "Pt", "Ti", "Ti", "Ti", "Pt"], "cartesian_positions_angstrom": [[-2.571, 4.883, -17.686], [-4.368, 2.024, -17.576], [-1.157, 1.925, -17.436], [-4.971, -0.942, -16.809], [-2.142, -0.313, -16.196], [-5.719, 3.91, -16.188], [-0.252, 4.737, -16.153], [-2.829, 3.24, -15.768], [-3.92, 0.988, -14.854], [-3.666, -2.027, -14.814], [-0.659, 2.174, -14.624], [-1.344, 6.835, -13.788], [-6.287, 0.743, -13.651], [-5.545, 4.244, -13.603], [-2.338, 1.662, -12.765], [-3.994, -0.592, -12.238], [-2.285, 4.539, -12.163], [-0.655, 6.952, -11.173], [-4.354, -0.037, -9.555], [-2.187, 3.785, -9.465], [-6.494, 3.776, -8.793], [-6.526, -1.108, -8.443], [-2.316, 6.207, -8.379], [-4.222, 2.417, -8.45], [-6.519, -1.255, -5.757], [-2.173, 6.273, -5.757], [-4.346, 2.509, -5.757], [-4.346, 0.0, -4.877], [0.0, 0.0, -4.877], [-2.173, 3.764, -4.877], [-4.346, 0.0, -2.212], [0.0, 0.0, -2.212], [-2.173, 3.764, -2.212], [-6.519, -1.255, -1.332], [-2.173, 6.273, -1.332], [-4.346, 2.509, -1.332], [-6.519, -1.255, 1.332], [-2.173, 6.273, 1.332], [-4.346, 2.509, 1.332], [-4.346, 0.0, 2.212], [0.0, 0.0, 2.212], [-2.173, 3.764, 2.212], [-4.346, 0.0, 4.877], [0.0, 0.0, 4.877], [-2.173, 3.764, 4.877], [-6.519, -1.255, 5.757], [-2.173, 6.273, 5.757], [-4.346, 2.509, 5.757], [-6.476, -1.21, 8.47], [-2.12, 6.289, 8.423], [-4.383, 2.508, 8.377], [-4.274, 0.029, 9.308], [-6.482, 3.803, 9.325], [-2.176, 3.75, 9.262], [-3.439, 4.118, 11.603], [-3.385, 0.704, 11.856], [-0.305, 4.445, 12.07], [-0.311, 0.25, 12.04], [-1.652, 2.414, 12.733], [-5.121, 2.348, 12.894], [-2.184, 6.052, 12.976], [-4.698, -1.282, 13.959], [-3.324, 3.493, 14.29], [-6.314, -2.962, 14.602], [-3.38, 0.623, 14.607], [-0.176, 4.319, 14.681], [-1.296, 6.681, 15.576], [-1.773, 2.508, 16.061], [-4.868, 2.316, 16.117], [-3.696, 5.226, 16.142], [-5.55, -0.423, 16.821], [-2.742, 0.419, 17.458], [-1.243, 5.185, 17.578], [-6.147, -3.37, 17.532], [-3.354, 3.311, 18.15], [-3.88, -1.427, 18.904], [-0.605, 2.4, 18.778], [-5.494, 1.335, 18.88], [-1.13, -0.489, 19.563], [-4.884, 4.187, 20.21], [-3.279, 1.484, 20.191], [-1.713, 4.184, 20.325], [-5.359, -0.482, 20.836]]}}, {"contact_face": "(100)", "contact_strains_percent": [6.0, 2.0], "area_angstrom2": 81.8, "formula": "Cd33Pt15Se41Ti49", "electron_barrier_eV": -0.5, "hole_barrier_eV": 1.92, "interface_energy_J_per_m2": -0.08, "rough_electron_barrier_at_the_opposite_face_eV": 0.04, "depth_of_the_deepest_atom_whose_bonding_differs_from_the_bulks_angstrom": 4.3, "k_mesh": [4, 4, 1], "largest_force_eV_per_angstrom": 0.11, "relaxation_settled": true, "thickest_mixed_layer_angstrom": 0.4, "contact_atoms": 64, "contact_atoms_over_3.6_angstrom_from_the_semiconductors": 39, "structure_from_the_learned_potential": {"lattice_angstrom": [[0.0, 7.528, 0.0], [-10.865, -3.764, 0.0], [1.894, 1.519, 38.377]], "species": ["Ti", "Ti", "Ti", "Pt", "Pt", "Ti", "Ti", "Ti", "Ti", "Ti", "Ti", "Pt", "Ti", "Ti", "Ti", "Se", "Se", "Se", "Se", "Se", "Cd", "Cd", "Cd", "Se", "Se", "Se", "Se", "Se", "Cd", "Cd", "Cd", "Cd", "Cd", "Se", "Se", "Se", "Se", "Se", "Cd", "Cd", "Cd", "Cd", "Cd", "Se", "Se", "Se", "Se", "Se", "Cd", "Cd", "Cd", "Cd", "Cd", "Se", "Se", "Se", "Se", "Se", "Cd", "Cd", "Cd", "Cd", "Cd", "Se", "Se", "Se", "Se", "Se", "Cd", "Cd", "Cd", "Cd", "Cd", "Se", "Se", "Se", "Se", "Se", "Cd", "Cd", "Cd", "Cd", "Cd", "Ti", "Se", "Se", "Se", "Se", "Se", "Se", "Ti", "Ti", "Ti", "Ti", "Ti", "Ti", "Ti", "Ti", "Ti", "Pt", "Pt", "Pt", "Ti", "Ti", "Ti", "Pt", "Pt", "Pt", "Ti", "Ti", "Ti", "Ti", "Ti", "Ti", "Ti", "Ti", "Ti", "Ti", "Ti", "Ti", "Ti", "Ti", "Ti", "Pt", "Pt", "Pt", "Ti", "Ti", "Ti", "Pt", "Pt", "Pt", "Ti", "Ti", "Ti", "Ti", "Ti", "Ti"], "cartesian_positions_angstrom": [[-6.565, 3.956, -15.858], [-10.196, 0.178, -15.834], [-2.937, 0.193, -15.791], [-8.494, 2.228, -14.935], [-4.844, -1.608, -14.836], [-0.258, 6.764, -14.795], [-9.256, -2.605, -14.79], [-2.071, 4.874, -14.6], [-5.695, 1.207, -14.642], [-3.907, 3.054, -14.548], [-7.453, -0.717, -14.63], [-1.073, 2.05, -14.542], [-10.034, 0.222, -13.33], [-6.537, 3.894, -13.251], [-3.007, -0.197, -13.268], [-7.648, 1.308, -12.774], [-4.155, 5.005, -12.59], [-0.811, 5.799, -12.48], [-8.304, -1.977, -12.484], [-4.415, 1.64, -12.379], [-0.074, 0.954, -12.084], [-1.971, 3.085, -12.033], [-6.402, 0.993, -10.406], [0.044, 0.1, -9.474], [-6.49, 3.637, -9.558], [-2.148, 3.718, -9.422], [-8.684, 0.005, -9.326], [-4.4, -0.114, -9.114], [-10.886, -1.26, -8.382], [-6.626, -1.479, -8.346], [-8.698, 2.552, -8.412], [-2.032, 6.244, -8.465], [-4.295, 2.507, -8.383], [-10.865, -1.255, -5.757], [-6.519, -1.255, -5.757], [-8.692, 2.509, -5.757], [-2.173, 6.273, -5.757], [-4.346, 2.509, -5.757], [-8.692, 0.0, -4.877], [-4.346, 0.0, -4.877], [-6.519, 3.764, -4.877], [0.0, 0.0, -4.877], [-2.173, 3.764, -4.877], [-8.692, 0.0, -2.212], [-4.346, 0.0, -2.212], [-6.519, 3.764, -2.212], [0.0, 0.0, -2.212], [-2.173, 3.764, -2.212], [-10.865, -1.255, -1.332], [-6.519, -1.255, -1.332], [-8.692, 2.509, -1.332], [-2.173, 6.273, -1.332], [-4.346, 2.509, -1.332], [-10.865, -1.255, 1.332], [-6.519, -1.255, 1.332], [-8.692, 2.509, 1.332], [-2.173, 6.273, 1.332], [-4.346, 2.509, 1.332], [-8.692, 0.0, 2.212], [-4.346, 0.0, 2.212], [-6.519, 3.764, 2.212], [0.0, 0.0, 2.212], [-2.173, 3.764, 2.212], [-8.692, 0.0, 4.877], [-4.346, 0.0, 4.877], [-6.519, 3.764, 4.877], [0.0, 0.0, 4.877], [-2.173, 3.764, 4.877], [-10.865, -1.255, 5.757], [-6.519, -1.255, 5.757], [-8.692, 2.509, 5.757], [-2.173, 6.273, 5.757], [-4.346, 2.509, 5.757], [-10.814, -1.185, 8.438], [-6.63, -1.227, 8.408], [-8.63, 2.446, 8.423], [-2.197, 6.288, 8.68], [-4.447, 2.498, 8.452], [-10.748, 3.795, 9.008], [-2.202, 3.627, 9.201], [-4.512, -0.001, 9.328], [-6.566, 3.843, 9.321], [-8.726, 0.056, 9.609], [-1.957, 6.362, 11.676], [-10.713, -3.441, 11.733], [-6.792, 0.143, 11.748], [-3.196, 4.132, 11.781], [-10.716, 0.762, 11.832], [-7.308, 4.334, 11.954], [-3.606, 0.848, 11.967], [-4.915, 5.859, 12.569], [-1.278, 2.155, 12.603], [-8.337, 1.854, 12.673], [-9.272, -2.991, 13.908], [-7.468, -1.11, 13.915], [-0.129, 6.386, 13.934], [-3.846, 2.749, 13.968], [-5.612, 0.804, 14.02], [-2.031, 4.615, 14.084], [-2.879, -0.226, 14.148], [-10.158, -0.187, 14.14], [-6.464, 3.565, 14.182], [-4.775, 5.579, 15.182], [-1.152, 1.77, 15.167], [-8.324, 1.744, 15.184], [-2.896, 3.628, 16.431], [-10.136, 3.624, 16.38], [-6.522, -0.143, 16.406], [-1.955, 6.485, 16.423], [-9.243, -1.072, 16.377], [-5.582, 2.703, 16.465], [-3.813, 0.813, 16.492], [-0.181, 4.563, 16.477], [-7.448, 4.573, 16.423], [-4.686, 5.49, 17.637], [-1.076, 1.728, 17.625], [-8.333, 1.747, 17.614], [-1.954, 4.544, 18.893], [-9.255, -2.972, 18.817], [-5.629, 0.816, 18.867], [-0.198, 6.446, 18.889], [-7.454, -1.05, 18.818], [-3.775, 2.694, 18.88], [-2.881, -0.146, 18.87], [-10.146, -0.141, 18.87], [-6.52, 3.626, 18.838], [-4.698, 5.532, 20.07], [-1.068, 1.746, 20.121], [-8.378, 1.726, 20.104], [-2.882, 3.619, 21.335], [-10.155, 3.598, 21.291], [-6.501, -0.126, 21.269], [-1.951, 6.417, 21.304], [-9.267, -1.055, 21.263], [-5.597, 2.68, 21.254], [-3.793, 0.797, 21.267], [-0.186, 4.514, 21.421], [-7.451, 4.575, 21.17]]}, "structure_relaxed_in_r2scan": {"lattice_angstrom": [[0.0, 7.528, 0.0], [-10.865, -3.764, 0.0], [1.879, 1.55, 38.418]], "species": ["Ti", "Ti", "Ti", "Pt", "Pt", "Ti", "Ti", "Ti", "Ti", "Ti", "Ti", "Pt", "Ti", "Ti", "Ti", "Se", "Se", "Se", "Se", "Se", "Cd", "Cd", "Cd", "Se", "Se", "Se", "Se", "Se", "Cd", "Cd", "Cd", "Cd", "Cd", "Se", "Se", "Se", "Se", "Se", "Cd", "Cd", "Cd", "Cd", "Cd", "Se", "Se", "Se", "Se", "Se", "Cd", "Cd", "Cd", "Cd", "Cd", "Se", "Se", "Se", "Se", "Se", "Cd", "Cd", "Cd", "Cd", "Cd", "Se", "Se", "Se", "Se", "Se", "Cd", "Cd", "Cd", "Cd", "Cd", "Se", "Se", "Se", "Se", "Se", "Cd", "Cd", "Cd", "Cd", "Cd", "Ti", "Se", "Se", "Se", "Se", "Se", "Se", "Ti", "Ti", "Ti", "Ti", "Ti", "Ti", "Ti", "Ti", "Ti", "Pt", "Pt", "Pt", "Ti", "Ti", "Ti", "Pt", "Pt", "Pt", "Ti", "Ti", "Ti", "Ti", "Ti", "Ti", "Ti", "Ti", "Ti", "Ti", "Ti", "Ti", "Ti", "Ti", "Ti", "Pt", "Pt", "Pt", "Ti", "Ti", "Ti", "Pt", "Pt", "Pt", "Ti", "Ti", "Ti", "Ti", "Ti", "Ti"], "cartesian_positions_angstrom": [[-6.562, 3.953, -15.957], [-10.186, 0.196, -15.919], [-2.945, 0.175, -15.879], [-8.467, 2.217, -15.022], [-4.867, -1.592, -14.926], [-0.231, 6.732, -14.9], [-9.259, -2.607, -14.909], [-2.045, 4.852, -14.718], [-5.672, 1.149, -14.759], [-3.868, 3.009, -14.704], [-7.45, -0.768, -14.733], [-1.07, 2.035, -14.638], [-10.101, 0.192, -13.465], [-6.489, 3.925, -13.426], [-2.998, -0.117, -13.412], [-7.681, 1.172, -12.888], [-4.075, 5.016, -12.724], [-0.8, 5.848, -12.557], [-8.333, -2.072, -12.561], [-4.476, 1.693, -12.484], [-0.088, 0.962, -12.145], [-1.984, 3.081, -12.097], [-6.425, 1.039, -10.533], [0.029, 0.101, -9.458], [-6.5, 3.655, -9.496], [-2.16, 3.725, -9.436], [-8.658, 0.017, -9.285], [-4.413, -0.073, -9.163], [-10.884, -1.242, -8.408], [-6.596, -1.44, -8.369], [-8.71, 2.563, -8.424], [-2.07, 6.26, -8.506], [-4.312, 2.52, -8.399], [-10.865, -1.255, -5.757], [-6.519, -1.255, -5.757], [-8.692, 2.509, -5.757], [-2.173, 6.273, -5.757], [-4.346, 2.509, -5.757], [-8.692, 0.0, -4.877], [-4.346, 0.0, -4.877], [-6.519, 3.764, -4.877], [0.0, 0.0, -4.877], [-2.173, 3.764, -4.877], [-8.692, 0.0, -2.212], [-4.346, 0.0, -2.212], [-6.519, 3.764, -2.212], [0.0, 0.0, -2.212], [-2.173, 3.764, -2.212], [-10.865, -1.255, -1.332], [-6.519, -1.255, -1.332], [-8.692, 2.509, -1.332], [-2.173, 6.273, -1.332], [-4.346, 2.509, -1.332], [-10.865, -1.255, 1.332], [-6.519, -1.255, 1.332], [-8.692, 2.509, 1.332], [-2.173, 6.273, 1.332], [-4.346, 2.509, 1.332], [-8.692, 0.0, 2.212], [-4.346, 0.0, 2.212], [-6.519, 3.764, 2.212], [0.0, 0.0, 2.212], [-2.173, 3.764, 2.212], [-8.692, 0.0, 4.877], [-4.346, 0.0, 4.877], [-6.519, 3.764, 4.877], [0.0, 0.0, 4.877], [-2.173, 3.764, 4.877], [-10.865, -1.255, 5.757], [-6.519, -1.255, 5.757], [-8.692, 2.509, 5.757], [-2.173, 6.273, 5.757], [-4.346, 2.509, 5.757], [-10.821, -1.219, 8.409], [-6.675, -1.266, 8.382], [-8.575, 2.408, 8.386], [-2.12, 6.23, 8.532], [-4.427, 2.27, 8.459], [-10.696, 3.754, 8.974], [-2.258, 3.597, 9.11], [-4.486, -0.403, 9.636], [-6.456, 3.784, 9.238], [-8.75, 0.046, 9.643], [-2.049, 6.453, 11.608], [-10.732, -3.406, 11.686], [-6.724, 0.108, 11.77], [-3.1, 4.153, 11.755], [-10.657, 0.804, 11.723], [-7.339, 4.255, 11.87], [-3.568, 1.019, 12.043], [-4.849, 5.858, 12.488], [-1.261, 2.182, 12.593], [-8.317, 1.837, 12.645], [-9.293, -2.958, 13.907], [-7.465, -1.121, 13.917], [-0.151, 6.422, 13.9], [-3.86, 2.85, 13.994], [-5.607, 0.828, 14.028], [-2.025, 4.69, 14.088], [-2.865, -0.211, 14.133], [-10.174, -0.138, 14.106], [-6.442, 3.621, 14.137], [-4.741, 5.642, 15.135], [-1.147, 1.824, 15.117], [-8.308, 1.782, 15.126], [-2.888, 3.693, 16.425], [-10.134, 3.667, 16.355], [-6.518, -0.104, 16.389], [-1.941, 6.535, 16.418], [-9.211, -1.032, 16.338], [-5.552, 2.758, 16.444], [-3.815, 0.876, 16.448], [-0.157, 4.639, 16.424], [-7.426, 4.622, 16.376], [-4.678, 5.556, 17.611], [-1.063, 1.787, 17.574], [-8.323, 1.788, 17.576], [-1.942, 4.581, 18.827], [-9.267, -2.94, 18.761], [-5.62, 0.843, 18.798], [-0.194, 6.471, 18.843], [-7.477, -1.017, 18.8], [-3.782, 2.728, 18.86], [-2.881, -0.1, 18.838], [-10.141, -0.117, 18.821], [-6.53, 3.655, 18.807], [-4.708, 5.543, 20.034], [-1.082, 1.753, 20.069], [-8.372, 1.753, 20.054], [-2.876, 3.634, 21.268], [-10.155, 3.622, 21.236], [-6.525, -0.11, 21.197], [-1.948, 6.419, 21.247], [-9.26, -1.049, 21.253], [-5.6, 2.698, 21.192], [-3.837, 0.803, 21.202], [-0.193, 4.537, 21.327], [-7.487, 4.619, 21.138]]}}], "notes_on_the_results": {"notes": ["in cells 1 and 2 the two interfaces together are rich in the semiconductor's anions, as the search could choose among a face's endings and add atoms; a real contact with fewer to draw on could have another barrier", "at electron barriers under 0.16 eV the Fermi level is inside r²SCAN's own conduction band, whose electrons may hold the barrier up", "in 1 of its 2 cells the two crystals have mixed, so the interface isn't abrupt: the barrier there is that of the mixed layer found, and not of the contact's own crystal and face, and the interface energy includes the heat of that reaction, as far as this thin cell and short search let it go", "the search could add or remove atoms at the chemical potentials given, as if from a reservoir, and the interface energy includes what that gained; had the two crystals been their only source, with pure elements left over, the same cells would give 0.61 J/m², or less if those elements reacted in turn", "the calculated gap is 0.2 to 0.4 eV narrower than the measured one"]}, "run_times": ["structure search with the learned potential PET-MAD, 2 runs (83 to 138 atoms): 426 to 667 s each on 16 vCPUs (AMD EPYC).", "r²SCAN relaxation in our DFT code, 2 runs (83 to 138 atoms): 151 to 691 s each on 16 vCPUs (AMD EPYC, Intel Xeon).", "r²SCAN single point in our DFT code (83 atoms): 493 s on 16 vCPUs (Intel Xeon).", "r²SCAN single point in our DFT code (138 atoms): 208 s on 60 vCPUs (Intel Xeon)."]}